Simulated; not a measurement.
{"material": "HfO2 with Sr on 6.25% of the cation sites and Mo on 6.25% of the cation sites, stress-free", "series": ["Fluorite oxides with 2 Sr on cation sites and 2 Mo on cation sites, in a cell of 32 formula units, stress-free: the host changes", "HfO2 with 2 X on cation sites and 2 Mo on cation sites, in a cell of 32 formula units, stress-free: the element X changes", "HfO2 with n Sr on cation sites and n Mo on cation sites, in a cell of 32 formula units, stress-free: the number n changes"], "method": "Plane-wave PAW DFT in our DFT code, with static nuclei, in a neutral periodic cell of 32 formula units, Hf28Sr2Mo2O64. Structures were searched with the learned potential PET-MAD, which also proposed the steps, and relaxed on r²SCAN+rVV10's forces at the k-point (¼, ¼, ¼). Values in r²SCAN, PBEsol and LDA are each relaxed again in that functional, on its own lattice, and HSE06's are single points on the r²SCAN+rVV10 structures. Energies, gaps and charges are taken on four k-points that include Γ, after a search for lower electronic states, which also tries spin in the main method, and in the others if the gap is narrow. A gap is between the last filled and the first empty level there, a defect's included. The smooth cutoff is centred at 570 eV, or 510 eV in HSE06. The cell's edges are free and its angles held. The polar phase's long axis is a, its polar and spacer layers alternate along b, and its polar axis is c. Space groups are those of the pure oxides. The starting state was tested for a plateau by relaxing its atoms further, towards 0.001 eV/Å, and then its cell if they moved, and any fall of over 0.5 meV per formula unit was kept. The reversed states and any minimum on a route weren't tested so. The cations are in one fixed quasi-random arrangement. Coordinations are Hoppe's effective ones, with their weighted bond lengths. The dopants' and vacancies' sites aren't searched again in the reversed state, so it can differ in energy. Uniform reversal is a climbing elastic band on which the rows of anions along c are held in step, as is the ions' net shift along a and b. The atoms are otherwise free. A barrier is its top over the starting state. That top wasn't tested for a second unstable direction, so a lower way may lie beside it. The polarisation is half the charge that a reversal moves along c, by Berry phases. Those phases, and the images' and the reversed state's energies, are at (¼, ¼, ¼). The steepest slope is the field along c at which the band's own path would run downhill throughout. Nothing is relaxed in a field, so it only estimates the intrinsic coercive field. Real films switch by nuclei and moving walls, at lower fields. The free path holds no atoms, and its barrier depends on the cell's size. It was searched with PET-MAD, on which its way between the saddles rests. The other methods have only the saddle that is highest in the main one.", "known_errors": ["The checks against measurements give mean differences, for r²SCAN+rVV10 unless another method is named. Our marks were set beforehand. A value's is in brackets, and changes between compositions or stresses have to be within 50% of their size, with 80% going the right way.", "The polarisation by the tetragonal route, against spontaneous ones inferred from Y-doped HfO2 films: 12% off on 3 values (mark 20%). This met our marks.", "That polarisation, against √3 times the remanent one of (111) HfO2 films with Ce, Y or Zr: 2.1 times as large on 5 values (mark 20%); the changes are 46% off; 2 of 2 go the right way. This missed our marks. A remanent value counts only the part of a film that is polar and switches.", "The steepest slope of a uniform reversal's energy against its polarisation, on the route where it's least, against the coercive fields along c of (111) HfO2 films with Ce, Y or Zr: 7.7 times as large on 5 values (mark 50%). This missed our marks. Films switch by nuclei and moving walls.", "Barriers have no measured values. Other dopants weren't checked, nor the effects of vacancies or strain.", "VASP's r²SCAN+rVV10 differs by 4% on 22 barriers (of 74 meV per formula unit on average).", "In undoped crystals, on 24 barriers (of 106 meV per formula unit on average), the differences from the RPA are 5% for r²SCAN+rVV10, 7% for r²SCAN, 5% for PBEsol, 9% for LDA and 12% for HSE06.", "The free path is searched twice, the second time harder, and the lower sound one is kept. ", "Our DFT code warns that the Berry phases' mesh is coarse, but 2×2×4 k-points changed 15 polarisations by 0.3% at most.", "Another quasi-random arrangement of the dopants changed 48 uniform barriers by 11% on average, and 37 meV per formula unit at most."], "doubts": ["Some of these results are doubtful; see the notes after them."], "starting_state": {"r²SCAN+rVV10": {"a_b_c_A": [5.253, 5.051, 5.077], "volume_per_cation_site_A3": 33.68, "by_element": {"Sr": {"coordination": 6.8, "bond_A": 2.385, "bader_charge_e": 1.59}, "Hf": {"coordination": 6.6, "bond_A": 2.128, "bader_charge_e": 2.73}, "Mo": {"coordination": 5.9, "bond_A": 1.953, "bader_charge_e": 2.84}, "O": {"coordination": 3.2, "bond_A": 2.113, "bader_charge_e": -1.33}}, "mean_anion_shifts_from_fluorite_A": {"tetragonal_along_a": 0.353, "polar_along_c": 0.274, "antipolar_along_c": 0.269}}, "gap_eV": {"r²SCAN+rVV10": 2.15, "HSE06": 3.14}}, "uniform_reversal": {"by the tetragonal structure": {"motion": "The threefold oxygens go back through their fluorite sites, and the same layers end polar.", "barrier_meV_per_formula_unit": {"r²SCAN+rVV10": 26.9, "r²SCAN": 21.0, "PBEsol": 26.0, "LDA": 31.3, "HSE06": 14.4}, "HSE06_along_the_band": {"about": "The r²SCAN+rVV10 top is image 8, where the start is 0. HSE06 was run on each inner image whose r²SCAN+rVV10 energy over the start is positive and exceeds 80% of HSE06's at that top, and its highest counts as its top. Its own path wasn't relaxed.", "energy_by_image_meV_per_formula_unit": {"2": 5.5, "3": 12.3, "4": 14.4, "5": 13.3, "6": 7.2, "7": 10.5, "8": 12.6, "9": 7.6}}, "polarisation_uC_per_cm2": {"r²SCAN+rVV10": 51.5, "r²SCAN": 48.1, "PBEsol": 51.6, "LDA": 54.9}, "steepest_slope_as_a_field_there_and_back_MV_per_cm": {"r²SCAN+rVV10": [6.8, 8.9], "r²SCAN": [5.2, 7.3], "PBEsol": [6.9, 9.0], "LDA": [8.6, 11.5]}, "reversed_state's_energy_meV_per_formula_unit": {"r²SCAN+rVV10": -12.1, "r²SCAN": -12.5, "PBEsol": -11.5, "LDA": -11.3}, "r²SCAN+rVV10": {"band": "It began as a straight one by the undistorted tetragonal structure, since a band by way of the relaxed tetragonal minimum was higher.", "anions'_mean_travel_against_the_cations_A": 0.551, "effective_charge_of_an_anion_over_that_travel_e": -1.96, "images": {"charge_switched_uC_per_cm2": [0.0, 7.5, 15.1, 23.4, 30.7, 41.9, 49.0, 57.7, 70.1, 78.5, 87.0, 95.3, 103.0], "energy_meV_per_formula_unit": [0.0, 5.4, 16.0, 24.1, 25.8, 20.8, 14.2, 20.5, 26.9, 22.7, 9.5, -5.5, -12.1], "largest_force_left_eV_per_A": 0.08}}, "top": {"r²SCAN+rVV10": {"a_b_c_A": [5.268, 5.09, 5.08], "volume_per_cation_site_A3": 34.05, "by_element": {"Sr": {"coordination": 7.2, "bond_A": 2.424, "bader_charge_e": 1.6}, "Hf": {"coordination": 6.2, "bond_A": 2.118, "bader_charge_e": 2.73}, "Mo": {"coordination": 4.8, "bond_A": 1.863, "bader_charge_e": 2.85}, "O": {"coordination": 2.9, "bond_A": 2.095, "bader_charge_e": -1.33}}, "mean_anion_shifts_from_fluorite_A": {"tetragonal_along_a": 0.318, "polar_along_c": -0.093, "antipolar_along_c": -0.111}}, "gap_eV": {"r²SCAN+rVV10": 2.48, "HSE06": 3.5}}}, "with the layers changing roles": {"motion": "The spacer layers turn polar as the polar ones turn into spacers. Halfway is the Pbcn structure, or the tetragonal one where the antipolar shift vanishes.", "barrier_meV_per_formula_unit": {"r²SCAN+rVV10": 35.5, "PBEsol": 34.6, "LDA": 40.9, "HSE06": 23.0}, "HSE06_along_the_band": {"about": "The r²SCAN+rVV10 top is image 12, where the start is 0. HSE06 was run on each inner image whose r²SCAN+rVV10 energy over the start is positive and exceeds 80% of HSE06's at that top, and its highest counts as its top. Its own path wasn't relaxed.", "energy_by_image_meV_per_formula_unit": {"7": 11.8, "8": 12.8, "9": 12.9, "10": 12.8, "11": 19.0, "12": 23.0, "13": 21.4, "14": 14.7}}, "polarisation_uC_per_cm2": {"r²SCAN+rVV10": 52.6, "r²SCAN": 49.4, "PBEsol": 52.7, "LDA": 55.9}, "steepest_slope_as_a_field_there_and_back_MV_per_cm": {"LDA": [8.8, 12.6]}, "reversed_state's_energy_meV_per_formula_unit": {"r²SCAN+rVV10": -6.5, "r²SCAN": -6.3, "PBEsol": -6.0, "LDA": -5.8}, "no_field": "In r²SCAN+rVV10, r²SCAN and PBEsol the band takes another way, or is too irregular for one.", "antipolar_shift_near_halfway_A": {"r²SCAN+rVV10": 0.06, "r²SCAN": 0.06, "PBEsol": 0.05, "LDA": 0.01}, "r²SCAN+rVV10": {"anions'_mean_travel_against_the_cations_A": 0.561, "effective_charge_of_an_anion_over_that_travel_e": -1.97, "images": {"charge_switched_uC_per_cm2": [0.0, 3.2, -0.5, 1.5, 5.7, 10.6, 15.4, 24.4, 33.8, 40.7, 51.7, 61.3, 72.8, 78.1, 85.5, 92.5, 99.1, 105.2], "energy_meV_per_formula_unit": [0.0, 1.2, 0.0, 0.3, 3.5, 10.0, 17.1, 24.1, 25.6, 23.3, 21.7, 29.9, 35.3, 33.9, 26.3, 12.6, -0.8, -6.5], "largest_force_left_eV_per_A": 0.08}}, "top": {"r²SCAN+rVV10": {"a_b_c_A": [5.274, 5.091, 5.075], "volume_per_cation_site_A3": 34.07, "by_element": {"Sr": {"coordination": 7.4, "bond_A": 2.426, "bader_charge_e": 1.6}, "Hf": {"coordination": 6.2, "bond_A": 2.115, "bader_charge_e": 2.73}, "Mo": {"coordination": 4.6, "bond_A": 1.866, "bader_charge_e": 2.84}, "O": {"coordination": 2.9, "bond_A": 2.094, "bader_charge_e": -1.33}}, "mean_anion_shifts_from_fluorite_A": {"tetragonal_along_a": 0.321, "polar_along_c": -0.11, "antipolar_along_c": 0.126}}, "gap_eV": {"r²SCAN+rVV10": 2.23, "HSE06": 3.24}}}, "across the cation planes": {"motion": "The threefold oxygens go on through a plane of cations, by the Pbcm structure. That moves charge the opposite way to the other two routes.", "barrier_meV_per_formula_unit": {"r²SCAN+rVV10": 137.5, "r²SCAN": 149.9, "PBEsol": 138.1, "LDA": 135.5, "HSE06": 164.0}, "polarisation_uC_per_cm2": {"r²SCAN+rVV10": 68.6, "r²SCAN": 71.0, "PBEsol": 68.6, "LDA": 67.7}, "steepest_slope_as_a_field_there_and_back_MV_per_cm": {"r²SCAN+rVV10": [17.0, 16.1], "r²SCAN": [18.4, 16.9], "PBEsol": [17.9, 17.0], "LDA": [17.7, 17.5]}, "reversed_state's_energy_meV_per_formula_unit": {"r²SCAN+rVV10": 3.8, "r²SCAN": 4.3, "PBEsol": 3.2, "LDA": 2.7}, "r²SCAN+rVV10": {"anions'_mean_travel_against_the_cations_A": 0.713, "effective_charge_of_an_anion_over_that_travel_e": -2.02, "images": {"charge_switched_uC_per_cm2": [0.0, 7.9, 17.8, 31.3, 48.7, 69.4, 87.4, 103.8, 117.8, 128.8, 137.1], "energy_meV_per_formula_unit": [0.0, 8.0, 36.4, 83.5, 123.3, 137.2, 124.8, 89.8, 45.2, 13.0, 3.8], "largest_force_left_eV_per_A": 0.08}}, "top": {"r²SCAN+rVV10": {"a_b_c_A": [5.257, 4.981, 5.031], "volume_per_cation_site_A3": 32.94, "by_element": {"Sr": {"coordination": 6.8, "bond_A": 2.412, "bader_charge_e": 1.58}, "Hf": {"coordination": 6.3, "bond_A": 2.121, "bader_charge_e": 2.71}, "Mo": {"coordination": 5.6, "bond_A": 1.913, "bader_charge_e": 2.84}, "O": {"coordination": 3.0, "bond_A": 2.095, "bader_charge_e": -1.32}}, "mean_anion_shifts_from_fluorite_A": {"tetragonal_along_a": 0.365, "polar_along_c": 0.628, "antipolar_along_c": 0.63}}, "gap_eV": {"r²SCAN+rVV10": 2.11, "HSE06": 3.06}}}}, "easiest_uniform_route": {"r²SCAN+rVV10": "by the tetragonal structure", "r²SCAN": "by the tetragonal structure", "PBEsol": "by the tetragonal structure", "LDA": "by the tetragonal structure", "HSE06": "by the tetragonal structure"}, "lowest_free_path_found": {"search": "PET-MAD relaxed 14 paths, towards 3 reversed states. The one that was kept, by its r²SCAN+rVV10 top, began as the route by the tetragonal structure, taken as a moving front. It has 1 high summit in PET-MAD, of which r²SCAN+rVV10 refined 1.", "barrier_meV_per_formula_unit": {"r²SCAN+rVV10": 15.4, "PBEsol": 14.9, "LDA": 19.1, "HSE06": 1.8}, "r²SCAN+rVV10": {"barrier_eV_per_cell": 0.49, "barrier_over_the_lowest_uniform_one": 0.57, "rows_of_oxygen_at_the_top": {"under a fifth of the way": 2, "on their way": 6, "over four fifths of the way": 0}}, "top": {"r²SCAN+rVV10": {"a_b_c_A": [5.284, 5.078, 5.081], "volume_per_cation_site_A3": 34.08, "by_element": {"Sr": {"coordination": 7.5, "bond_A": 2.433, "bader_charge_e": 1.6}, "Hf": {"coordination": 6.3, "bond_A": 2.119, "bader_charge_e": 2.73}, "Mo": {"coordination": 4.7, "bond_A": 1.857, "bader_charge_e": 2.85}, "O": {"coordination": 3.0, "bond_A": 2.096, "bader_charge_e": -1.33}}, "mean_anion_shifts_from_fluorite_A": {"tetragonal_along_a": 0.331, "polar_along_c": 0.128, "antipolar_along_c": 0.133}}, "gap_eV": {"r²SCAN+rVV10": 2.38, "HSE06": 3.41}}}, "changes": {"from": "HfO2, stress-free", "the barrier to uniform reversal by the tetragonal structure, in meV per formula unit": {"r²SCAN+rVV10": -58.7, "r²SCAN": -63.6, "PBEsol": -53.8, "LDA": -47.6, "HSE06": -65.8, "methods_agree_on_the_sign": "yes"}, "the barrier to uniform reversal with the layers changing roles, in meV per formula unit": "Not compared, as the two cases' bands pass by different structures halfway.", "the barrier to uniform reversal across the cation planes, in meV per formula unit": {"r²SCAN+rVV10": -30.2, "r²SCAN": -32.1, "PBEsol": -32.4, "LDA": -30.7, "HSE06": -36.1, "methods_agree_on_the_sign": "yes"}, "the barrier on the lowest free path found, in meV per formula unit": {"r²SCAN+rVV10": -45.5, "PBEsol": -45.1, "LDA": -40.6, "methods_agree_on_the_sign": "yes among these, but there is no value in r²SCAN", "note": "The two paths lead to different reversed states, by different routes, which the methods can rank differently."}, "the polarisation that reverses by the tetragonal structure, in μC/cm²": {"r²SCAN+rVV10": -2.4, "r²SCAN": -4.1, "PBEsol": -2.8, "LDA": -2.0, "methods_agree_on_the_sign": "yes"}, "the polarisation that reverses across the cation planes, in μC/cm²": {"r²SCAN+rVV10": 0.4, "r²SCAN": 1.7, "PBEsol": 0.9, "LDA": 0.3, "methods_agree_on_the_sign": "too close to tell"}}, "r²SCAN+rVV10_structure_at_the_top_by_the_tetragonal_structure": {"cell_A": [[10.536, 0.0, 0.0], [0.0, 10.179, 0.0], [0.0, 0.0, 10.16]], "fractional_positions": {"Sr": "0.0032 0.9930 0.0255; 0.5029 0.5039 0.5259", "Hf": "0.9933 0.0137 0.5184; 0.9911 0.2498 0.2640; 0.0061 0.2487 0.7760; 0.9923 0.4916 0.0210; 0.9992 0.5141 0.5240; 0.9937 0.7537 0.2738; 0.0116 0.7439 0.7774; 0.2676 0.0047 0.2664; 0.2507 0.0060 0.7751; 0.2433 0.2450 0.0195; 0.2384 0.2456 0.5323; 0.2492 0.4959 0.7745; 0.2507 0.7358 0.0274; 0.2289 0.7690 0.5179; 0.4995 0.0035 0.0274; 0.4873 0.0075 0.5266; 0.5146 0.2414 0.2750; 0.5103 0.2443 0.7767; 0.4945 0.4924 0.0196; 0.5128 0.7513 0.2740; 0.7602 0.0025 0.2786; 0.7650 0.0049 0.7767; 0.7402 0.2437 0.0298; 0.7411 0.2428 0.5329; 0.7641 0.5081 0.2777; 0.7603 0.4936 0.7691; 0.7431 0.7458 0.0199; 0.7453 0.7520 0.5231", "Mo": "0.2779 0.5026 0.2751; 0.5137 0.7477 0.7717", "O": "0.1552 0.1200 0.1592; 0.0929 0.1610 0.4101; 0.1430 0.1132 0.6442; 0.1223 0.1331 0.8867; 0.0823 0.3435 0.1172; 0.1816 0.4025 0.3807; 0.0920 0.3651 0.6291; 0.1502 0.3729 0.8852; 0.1710 0.5818 0.1566; 0.0964 0.6506 0.4069; 0.1564 0.6204 0.6476; 0.0996 0.6219 0.9101; 0.1146 0.8240 0.1419; 0.1529 0.9043 0.3917; 0.0799 0.8610 0.6264; 0.1738 0.8550 0.8756; 0.4003 0.1354 0.1481; 0.3533 0.1357 0.4004; 0.3925 0.1408 0.6502; 0.3598 0.1024 0.9067; 0.3305 0.3999 0.1231; 0.4166 0.3967 0.3421; 0.3376 0.3848 0.6384; 0.4004 0.3568 0.8937; 0.4095 0.6338 0.1443; 0.3423 0.6376 0.3819; 0.4018 0.6652 0.6683; 0.3469 0.6024 0.9060; 0.3487 0.8902 0.1225; 0.4075 0.8824 0.3826; 0.3290 0.9059 0.6217; 0.4227 0.8581 0.8747; 0.6399 0.1042 0.1498; 0.6026 0.1227 0.4064; 0.6397 0.1035 0.6494; 0.6073 0.1253 0.9030; 0.5826 0.3457 0.1227; 0.6727 0.3587 0.3759; 0.6139 0.3518 0.6514; 0.6523 0.3839 0.8945; 0.6573 0.6016 0.1336; 0.6211 0.6335 0.3852; 0.6587 0.6350 0.6659; 0.5863 0.6367 0.8971; 0.5916 0.8524 0.1251; 0.6535 0.8758 0.3899; 0.5751 0.8552 0.6375; 0.6604 0.8696 0.8798; 0.8753 0.1344 0.1586; 0.8506 0.1317 0.4047; 0.8954 0.1399 0.6492; 0.8528 0.1405 0.8935; 0.8382 0.3816 0.1351; 0.9280 0.4013 0.3746; 0.8473 0.3938 0.6224; 0.9050 0.3839 0.8786; 0.9118 0.6177 0.1538; 0.8561 0.6380 0.4022; 0.9032 0.6383 0.6477; 0.8467 0.6218 0.9007; 0.8381 0.8631 0.1466; 0.9096 0.8962 0.3772; 0.8277 0.9057 0.6117; 0.9002 0.8745 0.8589"}}, "notes_on_the_results": {"doubts": ["In r²SCAN no saddle was found near the free path's top, so it has no value there.", "On the free path HSE06 has only a point at the r²SCAN+rVV10 top, and is much lower there. Its own top may lie elsewhere on that path and be higher.", "The free path's top lies at -0.24 eV a cell in PET-MAD and 0.49 in r²SCAN+rVV10, where an atom has moved 0.28 Å from the path. So the search is a poor guide here, and it wasn't tested that this saddle still joins the two states."]}, "run_times": ["tighter r²SCAN+rVV10 relaxations of the phases in our DFT code, 12 runs (96 atoms): 69 to 174 s each on 8 vCPUs (AMD EPYC 9755).", "one route's r²SCAN+rVV10 relaxations and elastic bands in our DFT code, with starts and steps from PET-MAD, 4 runs (96 atoms): 791 to 2,761 s each on 8 vCPUs (AMD EPYC 9755).", "a search for paths with PET-MAD, and its r²SCAN+rVV10 saddles in our DFT code, 2 runs (96 atoms): 1,148 to 2,342 s each on 16 vCPUs (AMD EPYC 9755).", "r²SCAN+rVV10 single points in our DFT code, with a search for lower electronic states and Bader charges (96 atoms): 2,581 s on 8 vCPUs (AMD EPYC 9755).", "the phases, bands and saddle relaxed again in r²SCAN, in our DFT code, with steps from PET-MAD (96 atoms): 4,064 s on 8 vCPUs (AMD EPYC 9755).", "tighter r²SCAN relaxations of the phases in our DFT code (96 atoms): 436 s on 8 vCPUs (AMD EPYC 9755).", "r²SCAN single points in our DFT code, with a search for lower electronic states (96 atoms): 1,118 s on 8 vCPUs (AMD EPYC 9755).", "the phases, bands and saddle relaxed again in PBEsol, in our DFT code, with steps from PET-MAD (96 atoms): 2,004 s on 8 vCPUs (AMD EPYC 9755).", "tighter PBEsol relaxations of the phases in our DFT code (96 atoms): 278 s on 8 vCPUs (AMD EPYC 9755).", "PBEsol single points in our DFT code, with a search for lower electronic states (96 atoms): 327 s on 8 vCPUs (AMD EPYC 9755).", "the phases, bands and saddle relaxed again in LDA, in our DFT code, with steps from PET-MAD (96 atoms): 3,081 s on 8 vCPUs (AMD EPYC 9755).", "tighter LDA relaxations of the phases in our DFT code (96 atoms): 204 s on 8 vCPUs (AMD EPYC 9755).", "LDA single points in our DFT code, with a search for lower electronic states (96 atoms): 212 s on 8 vCPUs (AMD EPYC 9755).", "HSE06 single points in our DFT code, with a search for lower electronic states, 3 runs (96 atoms): 74 to 88 s each on one H100.", "r²SCAN+rVV10 single points in our DFT code, with a search for lower electronic states and Berry phases (96 atoms): 3,360 s on 8 vCPUs (AMD EPYC 9755).", "r²SCAN single points in our DFT code, with a search for lower electronic states and Berry phases (96 atoms): 3,531 s on 8 vCPUs (AMD EPYC 9755).", "PBEsol single points in our DFT code, with a search for lower electronic states and Berry phases (96 atoms): 1,084 s on 8 vCPUs (AMD EPYC 9755).", "LDA single points in our DFT code, with a search for lower electronic states and Berry phases (96 atoms): 776 s on 8 vCPUs (AMD EPYC 9755).", "r²SCAN+rVV10 single points in our DFT code, with a search for lower electronic states, 2 runs (96 atoms): 232 to 375 s each on 8 vCPUs (AMD EPYC 9755)."]}